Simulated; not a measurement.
{"formula": "Sr8Ag2Si", "space_group": "Cm", "property": "plasma frequency and Fermi velocity", "method": {"name": "r²SCAN", "program": "The DFT code and BoltzTraP2 26.3.1", "known_error": "In our tests on 28 metals, its plasma frequencies missed the measured ones by 13% in the median and were mostly too high, most of all in the magnets Fe and FeSn, at 1.7 and 2.6 times the measured."}, "notes": ["BoltzTraP2 interpolated the bands from 512 irreducible k-points. The sums over the Fermi surface are at 300 K, without spin–orbit coupling. The plasma frequency is Drude's, unscreened. All electrons are taken to have one mean free path λ, which isn't calculated. Correlations that make electrons heavier are left out.", "These are the figures of the magnetic order that is given, and can change much with that order."], "values": {"plasma_frequency_eV": 0.71, "rms_fermi_velocity_1e5_m_per_s": 1.35, "resistivity_times_mean_free_path_1e-16_ohm_m2": 147, "lowest_plasma_frequency_eV": 0.56, "highest_plasma_frequency_eV": 0.86, "resistivity_times_mean_free_path_along_best_axis_1e-16_ohm_m2": 106, "resistivity_times_mean_free_path_along_worst_axis_1e-16_ohm_m2": 213}, "structure": {"cell": {"a": 9.541, "b": 14.179, "c": 7.335, "beta": 111.39}, "sites": [["Sr", "2a", 0, 0, 0], ["Sr", "2a", 0.3056, 0, 0.6272], ["Sr", "4b", 0.1394, 0.307, 0.7829], ["Sr", "4b", 0.3599, 0.3711, 0.3914], ["Sr", "4b", 0.4378, 0.1338, 0.1683], ["Ag", "4b", 0.1676, 0.1831, 0.3348], ["Si", "2a", 0.6506, 0, 0.0251]], "relaxed_in": "r²SCAN", "starting_structure": "a calculated one from the Alexandria database"}, "ground_state": {"method": "r²SCAN", "program": "dft", "energy_above_hull_meV_per_atom": null, "magnetic_order": "antiferromagnetic"}, "notes_on_the_results": {"notes": ["The plasma frequency is 0.86 eV at 19° from [10−1], 0.67 at 3° from [101] and 0.56 along b, with a root mean square of 0.71. On their own k-mesh, these sums have 0.44 states per eV and atom at the Fermi level.", "The resistivity times λ is 106 × 10⁻¹⁶ Ω m² at 18° from c, 157 at 18° from the normal to the bc plane and 213 along b, with a harmonic mean of 147.", "The remaining notes are on the crystal's structure and ground state.", "The spin density's absolute value adds up to 2.98 μB per formula unit, and the moments within atomic spheres, without their signs, to 0.17. Before it's relaxed, this state lies 8.4 meV per atom below the one without spin. DFT often gives a metal weak moments that the real one lacks, so this one's may not be real.", "The lowest ferrimagnetic state lies 1.7 meV per atom above this one, with the full k-points and before either is relaxed.", "The energy above the hull has no value, since the competing phases weren't searched for spins that no one atom holds, which could lower them too.", "In a separate calculation of its elastic constants, without spin, a strained cell relaxed to 5 meV per atom below this state, so the crystal would distort."]}, "run_times": {"this_property": ["r²SCAN single point with band energies, 7 runs (22 atoms, 120 k-points, spin-polarised): from 6.2 min (bands at 84 k-points) to 18 min (bands at 320 k-points) on 16 vCPUs (Intel Xeon), summing to 71 min.", "BoltzTraP2, band interpolation and Boltzmann transport, 4 runs (22 atoms, 20 bands): from 3 s (33 irreducible k-points) to 8 s (512 irreducible k-points) on 4 vCPUs, summing to 21 s.", "Together these used 19 vCPU-hours."]}}